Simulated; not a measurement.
{"formula": "Sr2Ir4ZnSb3", "space_group": "P-4m2", "property": "electric field gradients and quadrupole couplings", "method": {"name": "r²SCAN", "program": "dft", "known_error": "These runs use's own PAW data, which differ from the ground state's."}, "notes": ["The gradients are for atoms at rest. Vzz is the tensor's principal value of largest size. A coupling is the size of eQVzz/h, for the isotope's tabulated quadrupole moment Q (Stone, IAEA, INDC(NDS)-0833, 2021). A site's number counts its element's sites in the structure's order.", "Spin–orbit coupling is left out, which can move the gradients at and beside Ir and Sb. In our tests it moved some heavy elements' by next to nothing, and Bi's in Bi₂Se₃ by over half."], "caution": "Some of these results are doubtful; see the notes after them.", "structure": {"cell": {"a": 4.403, "c": 10.893}, "sites": [["Sr", "2g", 0, 0.5, 0.2575], ["Ir", "1a", 0, 0, 0], ["Ir", "1b", 0.5, 0.5, 0], ["Ir", "2g", 0, 0.5, 0.627], ["Zn", "1c", 0.5, 0.5, 0.5], ["Sb", "1d", 0, 0, 0.5], ["Sb", "2g", 0, 0.5, 0.8645]], "relaxed_in": "r²SCAN", "starting_structure": "a calculated one from the Alexandria database"}, "values": {"sites": {"Sr": {"Vzz_1e21_V_per_m2": 1.96, "asymmetry": 0.3, "isotope": "87Sr", "quadrupole_coupling_size_MHz": 14.4, "highest_NQR_line_MHz": 2.39}, "Ir1": {"Vzz_1e21_V_per_m2": -6.29, "asymmetry": 0.0, "Vzz_axis": "along c", "isotope": "191Ir", "quadrupole_coupling_size_MHz": 124, "highest_NQR_line_MHz": 62.1}, "Ir2": {"Vzz_1e21_V_per_m2": -5.83, "asymmetry": 0.0, "Vzz_axis": "along c", "isotope": "191Ir", "quadrupole_coupling_size_MHz": 115, "highest_NQR_line_MHz": 57.6}, "Ir3": {"Vzz_1e21_V_per_m2": 21.1, "asymmetry": 0.32, "Vzz_axis": "at right angles to c", "isotope": "191Ir", "quadrupole_coupling_size_MHz": 417, "highest_NQR_line_MHz": 212}, "Zn": {"Vzz_1e21_V_per_m2": 1.26, "asymmetry": 0.0, "isotope": "67Zn", "quadrupole_coupling_size_MHz": 3.73, "highest_NQR_line_MHz": 1.12}, "Sb1": {"Vzz_1e21_V_per_m2": -6.59, "asymmetry": 0.0, "isotope": "121Sb", "quadrupole_coupling_size_MHz": 86.6, "highest_NQR_line_MHz": 26.0}, "Sb2": {"Vzz_1e21_V_per_m2": -8.76, "asymmetry": 0.16, "isotope": "121Sb", "quadrupole_coupling_size_MHz": 115, "highest_NQR_line_MHz": 34.4}}}, "ground_state": {"method": "r²SCAN", "program": "dft", "energy_above_hull_meV_per_atom": 27, "magnetic_order": "none"}, "notes_on_the_results": {"notes": ["By Löwdin's projections in the DFT code, Ir1's d orbitals hold 8.21 electrons, and dxy + dx²−y² − (dxz + dyz)/2 − dz² is −0.20, with z along the axis of Vzz; Ir2's d orbitals hold 8.20 electrons, and dxy + dx²−y² − (dxz + dyz)/2 − dz² is −0.14, with z along the axis of Vzz; Ir3's d orbitals hold 8.40 electrons, and dxy + dx²−y² − (dxz + dyz)/2 − dz² is −0.13, with z along the axis of Vzz. These counts move charge from anions to cations, so they compare only between sites with like neighbours, and to about 0.03 electron. A positive imbalance makes Vzz more positive, but uneven p orbitals, which aren't counted, often outweigh it.", "The gradient at Ir1, Ir2 and Ir3 is less sure than the known error says.", "At Sr, Zn, Sb1 and Sb2, a coarser mesh of k-points may change the gradient by up to a quarter, or by 0.04 × 10²¹ V/m² where it is small."]}, "run_times": {"this_property": ["r²SCAN single point with electric field gradients (10 atoms, 1,960 k-points): 2.2 min on 4 vCPUs (Intel Xeon).", "r²SCAN single point with electric field gradients on a coarser k-mesh as a check (10 atoms, 864 k-points): 1.7 min on 4 vCPUs (Intel Xeon).", "r²SCAN single point (10 atoms, 384 k-points): 45 s on 4 vCPUs (AMD EPYC).", "Together these used 18 vCPU-minutes."]}}